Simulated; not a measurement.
{"formula": "Y6AlSe4", "space_group": "Cmcm", "property": "Bader charges", "method": {"name": "r²SCAN+rVV10, with Bader's analysis of the density", "program": "our DFT code", "known_error": "In our tests on over 100 crystals, our DFT code's and VASP's mean charges of an element differed by 0.01 e in the median, and by about 0.3 e at most, in perchlorates, where our DFT code's match a calculation with all the electrons."}, "notes": ["Sites are numbered by element in the order of the structure's list, and are given only where an element's atoms differ by 0.05 e or more.", "A Bader charge is not an oxidation state: in a salt it's usually smaller, and in an alloy it also counts how the atoms share the space.", "Our own script averages the atoms' charges, and gives any maximum of the density on a bond between two like atoms of a non-metal or metalloid to those atoms.", "Electrons between the atoms, as in an electride, count as an atom's unless the density has a maximum there."], "caution": "The crystal's structure or ground state is in some doubt; see the notes after the results.", "structure": {"cell": {"a": 3.995, "b": 13.418, "c": 20.612}, "sites": [["Y", "4a", 0, 0, 0], ["Y", "4c", 0, 0.1602, 0.25], ["Y", "8f", 0, 0.2663, 0.5987], ["Y", "8f", 0, 0.4461, 0.1646], ["Al", "4c", 0, 0.8274, 0.25], ["Se", "8f", 0, 0.086, 0.1232], ["Se", "8f", 0, 0.3573, 0.0361]], "relaxed_in": "r²SCAN+rVV10", "starting_structure": "a calculated one from the Alexandria database"}, "values": {"mean_charges_e": {"Y": 1.48, "Al": -2.38, "Se": -1.63}, "charges_of_unlike_sites_e": {"Y1": 1.75, "Y2": 1.34, "Y3": 1.58, "Y4": 1.32, "Se1": -1.68, "Se2": -1.58}, "mean_basin_volumes_Å3": {"Y": 18.5, "Al": 41.2, "Se": 31.0}}, "ground_state": {"method": "r²SCAN+rVV10", "program": "our DFT code", "energy_above_hull_meV_per_atom": 0, "magnetic_order": "antiferromagnetic"}, "notes_on_the_results": {"notes": ["The remaining notes are on the crystal's structure and ground state.", "Only some starts reach its moments, and DFT often gives such a metal moments that the real one lacks, so this one's may not be real."]}, "run_times": {"this_property": ["Our DFT code, r²SCAN+rVV10 single point with Bader charges (44 atoms, 80 k-points, spin-polarised): 2.3 min on 16 vCPUs (Intel Xeon)."]}}